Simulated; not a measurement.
{"formula": "HfSnSi2O7", "space_group": "C2", "property": "relaxed structure and formation energy", "method": {"name": "r²SCAN", "program": "dft", "known_error": "On oxides and halides in our tests, it missed measured formation enthalpies by 0.07 eV per atom and volumes by 1% on average. Its competing phases and elements may have used one too. Put on one zero, their energies agreed within 0.13 meV per atom in nine of ten, but about one magnetic run in fifty ended in another state."}, "notes": ["A learned potential took the relaxation's first steps, and DFT finished it. No distortion of lower symmetry was looked for, except any that an order of spins or orbitals brings, so the crystal may be unstable against one.", "The values with spin–orbit coupling rest on a further run, with no atom moved. All the others leave it out.", "The hull is built from a list of measured and predicted phases of these elements, in the same method. Most of those were relaxed by a learned potential and then loosely by DFT, which in a few left the potential's cell as it was.", "In our tests the cohesive energies of 22 transition metals missed by 0.4 eV per atom on average, and a compound carries its elements' errors in proportion.", "A label such as O1 counts that element's sites, in the structure's order.", "The formation energy is relative to hcp Hf, grey Sn, diamond Si and O₂ molecules.", "Our list of phases has no other structure of this formula, so none was compared.", "The gap in r²SCAN is typically 20 to 30% too narrow, by our tests."], "structure": {"cell": {"a": 7.013, "b": 8.667, "c": 4.661, "beta": 100.49}, "sites": [["Hf", "2a", 0, 0, 0], ["Sn", "2a", 0, 0.3931, 0], ["Si", "4c", 0.2111, 0.6812, 0.428], ["O", "2b", 0, 0.6268, 0.5], ["O", "4c", 0.1373, 0.1926, 0.2632], ["O", "4c", 0.1808, 0.8404, 0.2381], ["O", "4c", 0.2081, 0.0447, 0.7575]], "relaxed_in": "r²SCAN", "before_relaxation": {"source": "a calculated one from the Open Quantum Materials Database", "space_group": "C2", "cell": {"a": 6.961, "b": 8.604, "c": 4.668, "beta": 100.6}, "sites": [["Hf", "2a", 0, 0, 0], ["Sn", "2a", 0, 0.399, 0], ["Si", "4c", 0.2121, 0.6797, 0.4292], ["O", "2b", 0, 0.6195, 0.5], ["O", "4c", 0.136, 0.1913, 0.2616], ["O", "4c", 0.1794, 0.8406, 0.2399], ["O", "4c", 0.2093, 0.0413, 0.7592]]}}, "values": {"formation_energy_eV_per_atom": -2.865, "energy_above_hull_meV_per_atom": 97, "cohesive_energy_eV_per_atom": 6.4, "band_gap_eV": 3.43, "gap_is_direct": true, "least_direct_gap_eV": 3.43, "density_g_per_cm3": 5.55, "volume_Å3_per_atom": 12.66, "magnetic_order": "none", "formation_energy_with_spin_orbit_eV_per_atom": -2.86, "band_gap_with_spin_orbit_eV": 3.39, "least_direct_gap_with_spin_orbit_eV": 3.39, "dimensions_of_bonding": 3, "is_polar": true, "nearest_neighbours_Å": {"Si–O": 1.63, "Hf–O": 2.04, "Sn–O": 2.24}, "neighbours": {"Hf": "6 O (2 at 2.04, 2 at 2.06 and 2 at 2.19 Å) [HfO₆ octahedron, angles 80 to 105°]", "Sn": "6 O (2 at 2.24, 2 at 2.52 and 2 at 2.71 Å, the nearest two 78° apart) [2 more O at 3.09 Å]", "Si": "4 O (3 at 1.63 and 1 at 1.65 Å) [SiO₄ tetrahedron, angles 106 to 115°]", "O1": "2 Si at 1.65 Å (147° apart)", "O2": "1 Si at 1.63 Å, 1 Hf at 2.19 Å and 1 Sn at 2.24 Å", "O3 and O4": "1 Si at 1.63 Å, 1 Hf at 2.04 to 2.06 Å (Si–O–Hf 142 to 150°) and 1 Sn at 2.52 to 2.71 Å"}, "shortest_distances_of_other_pairs_Å": {"Si–Si": 3.15, "Sn–Si": 3.37, "Hf–Sn": 3.41, "Hf–Si": 3.42}, "lowest_mixture_of_other_formulas": [{"formula": "HfSiO4", "space_group": "I4_1/amd", "share_of_atoms": 0.545, "formation_energy_eV_per_atom": -3.451, "structure_is_from": "the Materials Project"}, {"formula": "SiO2", "space_group": "P3_221", "share_of_atoms": 0.273, "formation_energy_eV_per_atom": -3.021, "structure_is_from": "the Materials Project"}, {"formula": "SnO2", "space_group": "P4_2/mnm", "share_of_atoms": 0.136, "formation_energy_eV_per_atom": -1.869, "structure_is_from": "the Materials Project"}, {"formula": "Sn", "share_of_atoms": 0.045}], "energy_above_that_mixture_meV_per_atom": 97}, "notes_on_the_results": {"notes": ["Through its 6 O, Hf shares edges with 3 Sn, and corners with 6 Si. Through its 6 O, Sn shares edges with 3 Hf, and corners with 6 Si. Through its 4 O, Si shares corners with 3 Hf, 3 Sn and 1 Si (Si–O–Si 147°).", "No moments survive from a start with parallel spins.", "The band gap is direct, at the zone-boundary point k = (0, 0, 0.5). Here k is in the reciprocal axes of the conventional cell."]}, "run_times": {"relaxation_and_ground_state": ["The learned potential PET-MAD, first guess at the structure, which DFT may not use (11 atoms): 11 s on 4 vCPUs (AMD EPYC).", "r²SCAN single point, 3 runs (11 atoms): from 8 s (48 k-points) to 30 s (288 k-points) on 4 vCPUs (AMD EPYC), summing to 60 s.", "r²SCAN relaxation (11 atoms, 75 k-points, 6 steps): 20 s on 4 vCPUs (AMD EPYC).", "r²SCAN single point with band energies, 2 runs (11 atoms, 75 k-points): 10 s (bands at 5 k-points) and 27 s (bands at 114 k-points) on 4 vCPUs (AMD EPYC).", "r²SCAN+SOC single point with band energies (11 atoms, 48 k-points, bands at 11 k-points): 10 s on 16 vCPUs (AMD EPYC).", "Together these used 11 vCPU-minutes."]}}